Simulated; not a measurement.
{"formula": "MgCd2Se2S", "space_group": "Cmc2_1", "property": "spontaneous polarisation and its reversal", "method": {"name": "r²SCAN+rVV10, by the Berry phase along a path from a relaxed non-polar structure, at 0 K", "program": "The DFT code, with our own scripts for that structure, the path, the branch and the barrier", "known_error": "In our tests on 22 ferroelectric phases, the polarisation at 0 K was typically 28% from the one measured at finite temperature and usually too high, by half or more in all five with barriers under 5 meV per atom. At worst it was 6.6 times the measured one in SrBi₂Ta₂O₉ and 3.5 times in Sn₂P₂S₆, or 1.9 and 2.3 times other published values, which we took up only after seeing those misses. No measurement tests the barrier or the field."}, "notes": ["The polarisation is the change from the reference, a non-polar structure halfway to the reversed crystal, on the one branch that the Berry phase follows over 7 points of a path from there to the crystal, which are interpolated and not relaxed. It is the charge that this route carries, and one that moves other atoms, or turns whole molecules, can give another size or the opposite sign.", "The reference was relaxed with its symmetry held, and is given with its own axes, origin and order of sites.", "The shifts of the crystal's sites run from the reference to the crystal, and are measured from the mean of the S atoms.", "The reference is the top of the path. Another route could be easier.", "The ideal field comes from the path's steepest slope of the energy against the polarisation, with the whole crystal turning over at once. Real crystals switch at far lower fields, by moving the walls between domains, if they don't break down first.", "Of four far references that were found, DFT was given only the one that a learned potential, PET-OMat, chose after relaxing each itself. No value here is the potential's.", "Beside a near reference, a far one is taken for the top of the polar well only where a firm path with a low barrier leads to it.", "The remaining notes are on the crystal's structure and ground state.", "The gap in r²SCAN+rVV10 is typically 20 to 30% too narrow, by our tests."], "caution": "Some of these results are doubtful; see the notes after them.", "values": {"spontaneous_polarisation_μC_per_cm2": 51.3, "switching_barrier_upper_bound_meV_per_atom": 81.8, "polar_well_depth_upper_bound_meV_per_atom": 81.8, "ideal_switching_field_upper_bound_MV_per_cm": 25.1, "its_components_along_the_axes_μC_per_cm2": {"c": 51.3}, "quanta_between_branches_μC_per_cm2": {"c": 34.7}, "shifts_along_the_polarisation_Å": {"Mg": 0.98, "Cd": 0.85, "Se": 0.08, "S": 0.0}, "reference_band_gap_eV": 1.22, "reference_energy_above_the_crystal_meV_per_atom": 81.8, "reference_structure": {"space_group": "Cmcm", "cell": {"a": 13.496, "b": 7.763, "c": 5.751}, "sites": [["Mg", "4c", 0, 0.1558, 0.25], ["Cd", "8g", 0.1614, 0.6727, 0.25], ["Se", "8g", 0.1623, 0.3288, 0.25], ["S", "4c", 0, 0.8435, 0.25]]}}, "structure": {"cell": {"a": 12.679, "b": 7.286, "c": 6.844}, "sites": [["Mg", "4a", 0, 0.153, 0], ["Cd", "8b", 0.1608, 0.3266, 0.4818], ["Se", "8b", 0.1607, 0.327, 0.869], ["S", "4a", 0, 0.1538, 0.3571]], "relaxed_in": "r²SCAN+rVV10", "starting_structure": "a calculated one from the Alexandria database"}, "ground_state": {"method": "r²SCAN+rVV10", "program": "dft", "energy_above_hull_meV_per_atom": 42, "magnetic_order": "none"}, "notes_on_the_results": {"notes": ["The path has a gap at every point that was calculated.", "The search went on to far references, which take a large shear, or a shift of over 1.2 Å for some atom or 0.56 Å as a root mean square. Their paths' values are printed only for comparison, since a real crystal may well not switch by so long a route.", "A far one, in space group I4/mmm, lies 56.6 meV per atom above the crystal. Its unrelaxed path's barrier is 144 meV per atom, and it carries 51.3 μC/cm²."]}, "run_times": {"this_property": ["r²SCAN+rVV10 relaxation, 3 runs (12 atoms): from 10 s (72 k-points, 4 steps) to 14 s (36 k-points, 10 steps) on 16 vCPUs (AMD EPYC), summing to 37 s.", "r²SCAN+rVV10 relaxation (12 atoms, 36 k-points, 3 steps): 12 s on 4 vCPUs (AMD EPYC).", "r²SCAN+rVV10 single point, 3 runs: from 8 s (6 atoms, 400 k-points) to 18 s (12 atoms, 200 k-points) on 4 vCPUs (AMD EPYC), summing to 42 s.", "r²SCAN+rVV10 single point with band energies (12 atoms, 36 k-points, bands at 74 k-points): 10 s on 16 vCPUs (AMD EPYC).", "r²SCAN+rVV10 single point with band energies, 5 runs: from 7 s (6 atoms, 243 k-points, bands at 6 k-points) to 14 s (6 atoms, 243 k-points, bands at 128 k-points) on 4 vCPUs (AMD EPYC), summing to 56 s.", "r²SCAN+rVV10 single point with Berry-phase polarisation, 18 runs (12 atoms): from 56 s (5×5×5 k-mesh) to 1.8 min (150 k-points) on 4 vCPUs (AMD EPYC), summing to 25 min.", "The learned potential PET-OMat, screening of polarisation-switching paths (12 atoms, 4 paths): 23 s on 4 vCPUs (AMD EPYC).", "Together these used 2.0 vCPU-hours."]}}